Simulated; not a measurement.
{"series": "Core levels of the products of the adsorption of SiH2I2 on fluorinated crystalline oxides", "what_changes": "the oxide", "about": "These values are gathered from the members' own records, and the series may have further members that aren't given here. A pair of members is compared in the methods that have both. The methods disagree on it if two put it in opposite orders, each by more than any stated margin, and it's otherwise too close to tell if one is within that margin. Signs are counted likewise. A percentage is null where the mean size is within the margin. Agreement between methods doesn't show that they're right.", "quantities": [{"quantity": "Si 2p3/2 binding energy from the clean face's vacuum level, in eV", "methods_and_checks": ["Plane-wave PAW DFT in VASP 6.6.1, as the difference of total energies with and without a core hole, corrected on a surface for the hole's periodic images. Each functional takes the same structure, which r²SCAN+rVV10 in our DFT code relaxed, mostly from a learned potential's proposal. Each element's binding energies are tied to one measured line, so the functionals' agreement on their size shows little, and it's their changes between members that test them. The runs have a frozen core, and on our test molecules r²SCAN's 2p shifts of Al, Si, P and S were on average 6 to 7% larger than all-electron PySCF's, by up to 0.6 eV, and some metals' were off by as large a share or more. A small shift whose initial- and final-state parts nearly cancel can be off by a larger one. A member with unlike atoms of an element gives the sort that its note names. Unless the quantity names an element, that atom can be of another element from one member to the next, as the one that binds comes first. Outside metals each face has its own zero, its vacuum level, so a change of binding energy between faces includes that of their potentials, and spectra wouldn't show it as it stands. Members can differ in their site and coverage, and their own records have the known errors."], "members": [{"member": "fluorinated anatase TiO₂(101), with 5.2 terminal F and 5.2 bridging F per nm²", "note": "2p3/2 of Si in H2ISi, bonded to 2 H and I, and to F of the surface; its sort is unchecked against measurements", "r²SCAN": 108.09, "HSE06": 108.18, "PBEsol": 107.93}, {"member": "fluorinated wurtzite ZnO(10-10), with 11.9 F per nm²", "note": "2p3/2 of Si in H2ISi, bonded to 2 H and I, and to F of the surface; its sort is unchecked against measurements", "r²SCAN": 108.39, "HSE06": 108.52, "PBEsol": 108.18}], "agreement": {"margin": 0.1, "all methods": {"on_each_member's_sign": {"agree": 2, "disagree": 0}, "on_each_pair's_order": {"agree": 1, "disagree": 0}}, "HSE06 against r²SCAN": {"on_each_member's_sign": {"agree": 2, "disagree": 0}, "on_each_pair's_order": {"agree": 1, "disagree": 0}, "mean_difference": 0.11, "mean_absolute_difference_as_percent_of_the_mean_size": 0.1, "mean_absolute_difference_in_changes_between_members_as_percent_of_their_mean_size": 13.3}, "PBEsol against r²SCAN": {"on_each_member's_sign": {"agree": 2, "disagree": 0}, "on_each_pair's_order": {"agree": 1, "disagree": 0}, "mean_difference": -0.185, "mean_absolute_difference_as_percent_of_the_mean_size": 0.2, "mean_absolute_difference_in_changes_between_members_as_percent_of_their_mean_size": 16.7}}}, {"quantity": "shift from free SiH2I2's Si bonded to 2 H and 2 I, in eV", "methods_and_checks": ["Plane-wave PAW DFT in VASP 6.6.1, as the difference of total energies with and without a core hole, corrected on a surface for the hole's periodic images. Each functional takes the same structure, which r²SCAN+rVV10 in our DFT code relaxed, mostly from a learned potential's proposal. Each element's binding energies are tied to one measured line, so the functionals' agreement on their size shows little, and it's their changes between members that test them. The runs have a frozen core, and on our test molecules r²SCAN's 2p shifts of Al, Si, P and S were on average 6 to 7% larger than all-electron PySCF's, by up to 0.6 eV, and some metals' were off by as large a share or more. A small shift whose initial- and final-state parts nearly cancel can be off by a larger one. A member with unlike atoms of an element gives the sort that its note names. Unless the quantity names an element, that atom can be of another element from one member to the next, as the one that binds comes first. Outside metals each face has its own zero, its vacuum level, so a change of binding energy between faces includes that of their potentials, and spectra wouldn't show it as it stands. Members can differ in their site and coverage, and their own records have the known errors."], "members": [{"member": "fluorinated anatase TiO₂(101), with 5.2 terminal F and 5.2 bridging F per nm²", "note": "2p3/2 of Si in H2ISi, bonded to 2 H and I, and to F of the surface; counted from free SiH2I2's Si bonded to 2 H and 2 I; its sort is unchecked against measurements", "r²SCAN": 0.06, "HSE06": 0.1, "PBEsol": -0.04}, {"member": "fluorinated wurtzite ZnO(10-10), with 11.9 F per nm²", "note": "2p3/2 of Si in H2ISi, bonded to 2 H and I, and to F of the surface; counted from free SiH2I2's Si bonded to 2 H and 2 I; its sort is unchecked against measurements", "r²SCAN": 0.37, "PBEsol": 0.21}]}, {"quantity": "I 3d5/2 binding energy from the clean face's vacuum level, in eV", "methods_and_checks": ["Plane-wave PAW DFT in VASP 6.6.1, as the difference of total energies with and without a core hole, corrected on a surface for the hole's periodic images. Each functional takes the same structure, which r²SCAN+rVV10 in our DFT code relaxed, mostly from a learned potential's proposal. Each element's binding energies are tied to one measured line, so the functionals' agreement on their size shows little, and it's their changes between members that test them. The runs have a frozen core, and on our test molecules r²SCAN's 2p shifts of Al, Si, P and S were on average 6 to 7% larger than all-electron PySCF's, by up to 0.6 eV, and some metals' were off by as large a share or more. A small shift whose initial- and final-state parts nearly cancel can be off by a larger one. A member with unlike atoms of an element gives the sort that its note names. Unless the quantity names an element, that atom can be of another element from one member to the next, as the one that binds comes first. Outside metals each face has its own zero, its vacuum level, so a change of binding energy between faces includes that of their potentials, and spectra wouldn't show it as it stands. Members can differ in their site and coverage, and their own records have the known errors."], "members": [{"member": "fluorinated anatase TiO₂(101), with 5.2 terminal F and 5.2 bridging F per nm²", "note": "3d5/2 of I, bonded to Ti of the surface; its sort is unchecked against measurements", "r²SCAN": 625.65, "HSE06": 625.77, "PBEsol": 625.62}, {"member": "fluorinated wurtzite ZnO(10-10), with 11.9 F per nm²", "note": "3d5/2 of I, bonded to 2 Zn of the surface; its sort is unchecked against measurements", "r²SCAN": 626.55, "HSE06": 626.64, "PBEsol": 626.51}], "agreement": {"margin": 0.1, "all methods": {"on_each_member's_sign": {"agree": 2, "disagree": 0}, "on_each_pair's_order": {"agree": 1, "disagree": 0}}, "HSE06 against r²SCAN": {"on_each_member's_sign": {"agree": 2, "disagree": 0}, "on_each_pair's_order": {"agree": 1, "disagree": 0}, "mean_difference": 0.105, "mean_absolute_difference_as_percent_of_the_mean_size": 0.0, "mean_absolute_difference_in_changes_between_members_as_percent_of_their_mean_size": 3.3}, "PBEsol against r²SCAN": {"on_each_member's_sign": {"agree": 2, "disagree": 0}, "on_each_pair's_order": {"agree": 1, "disagree": 0}, "mean_difference": -0.035, "mean_absolute_difference_as_percent_of_the_mean_size": 0.0, "mean_absolute_difference_in_changes_between_members_as_percent_of_their_mean_size": 1.1}}}, {"quantity": "shift from free SiH2I2's I bonded to Si, in eV", "methods_and_checks": ["Plane-wave PAW DFT in VASP 6.6.1, as the difference of total energies with and without a core hole, corrected on a surface for the hole's periodic images. Each functional takes the same structure, which r²SCAN+rVV10 in our DFT code relaxed, mostly from a learned potential's proposal. Each element's binding energies are tied to one measured line, so the functionals' agreement on their size shows little, and it's their changes between members that test them. The runs have a frozen core, and on our test molecules r²SCAN's 2p shifts of Al, Si, P and S were on average 6 to 7% larger than all-electron PySCF's, by up to 0.6 eV, and some metals' were off by as large a share or more. A small shift whose initial- and final-state parts nearly cancel can be off by a larger one. A member with unlike atoms of an element gives the sort that its note names. Unless the quantity names an element, that atom can be of another element from one member to the next, as the one that binds comes first. Outside metals each face has its own zero, its vacuum level, so a change of binding energy between faces includes that of their potentials, and spectra wouldn't show it as it stands. Members can differ in their site and coverage, and their own records have the known errors."], "members": [{"member": "fluorinated anatase TiO₂(101), with 5.2 terminal F and 5.2 bridging F per nm²", "note": "3d5/2 of I, bonded to Ti of the surface; counted from free SiH2I2's I bonded to Si; its sort is unchecked against measurements", "r²SCAN": -0.99, "HSE06": -0.88, "PBEsol": -1.03}, {"member": "fluorinated wurtzite ZnO(10-10), with 11.9 F per nm²", "note": "3d5/2 of I, bonded to 2 Zn of the surface; counted from free SiH2I2's I bonded to Si; its sort is unchecked against measurements", "r²SCAN": -0.09, "HSE06": 0.0, "PBEsol": -0.14}], "agreement": {"margin": 0.1, "all methods": {"on_each_member's_sign": {"agree": 1, "disagree": 0, "too_close_to_tell": 1}, "on_each_pair's_order": {"agree": 1, "disagree": 0}}, "HSE06 against r²SCAN": {"on_each_member's_sign": {"agree": 1, "disagree": 0, "too_close_to_tell": 1}, "on_each_pair's_order": {"agree": 1, "disagree": 0}, "mean_difference": 0.1, "mean_absolute_difference_as_percent_of_the_mean_size": 18.5, "mean_absolute_difference_in_changes_between_members_as_percent_of_their_mean_size": 2.2}, "PBEsol against r²SCAN": {"on_each_member's_sign": {"agree": 1, "disagree": 0, "too_close_to_tell": 1}, "on_each_pair's_order": {"agree": 1, "disagree": 0}, "mean_difference": -0.045, "mean_absolute_difference_as_percent_of_the_mean_size": 8.3, "mean_absolute_difference_in_changes_between_members_as_percent_of_their_mean_size": 1.1}}}, {"quantity": "shift from the substrate's own line, of a surface atom that the species has changed, in eV", "methods_and_checks": ["Plane-wave PAW DFT in VASP 6.6.1, as the difference of total energies with and without a core hole, corrected on a surface for the hole's periodic images. Each functional takes the same structure, which r²SCAN+rVV10 in our DFT code relaxed, mostly from a learned potential's proposal. Each element's binding energies are tied to one measured line, so the functionals' agreement on their size shows little, and it's their changes between members that test them. The runs have a frozen core, and on our test molecules r²SCAN's 2p shifts of Al, Si, P and S were on average 6 to 7% larger than all-electron PySCF's, by up to 0.6 eV, and some metals' were off by as large a share or more. A small shift whose initial- and final-state parts nearly cancel can be off by a larger one. A member with unlike atoms of an element gives the sort that its note names. Unless the quantity names an element, that atom can be of another element from one member to the next, as the one that binds comes first. Outside metals each face has its own zero, its vacuum level, so a change of binding energy between faces includes that of their potentials, and spectra wouldn't show it as it stands. Members can differ in their site and coverage, and their own records have the known errors."], "members": [{"member": "fluorinated anatase TiO₂(101), with 5.2 terminal F and 5.2 bridging F per nm²", "note": "2p3/2 of surface Ti bonded to 4 O and F, and to I of the species; its own record has a doubt; its sort is unchecked against measurements. Its energy was slow to settle, probably as electrons drifted into a level that the hole pulls down, so every functional's value may include some or all of that transfer.", "HSE06": -0.56, "PBEsol": -0.2}, {"member": "fluorinated wurtzite ZnO(10-10), with 11.9 F per nm²", "note": "2p3/2 of surface Zn bonded to 2 F and O, and to I of the species; its sort is unchecked against measurements", "r²SCAN": 0.75, "HSE06": 0.71, "PBEsol": 0.69}]}]}